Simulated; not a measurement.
{"property": "core-level binding energies and their shifts (XPS)", "surface": "amorphous InGaZnO₄ with 6.9 OH per nm²", "species": "What this step leaves on the surface.", "step": "Co-reactant's ligand exchange, on amorphous InGaZnO₄ with 6.9 OH per nm²: first W(NtBu)₂(NMe₂)₂ binds at O–H and loses NMe₂ as HNMe₂; and in this step H₂O replaces the grafted group's NMe₂ with OH, releasing HNMe₂", "equation": "O–W(NtBu)₂(NMe₂)* + H₂O → O–W(NtBu)₂(OH)* + HNMe₂", "notation": "A star marks what is bound to the surface. The atoms before a grafted atom count the surface's hydrogens that its ligands have taken, and it may be bonded to more. NtBu is tert-butylimido and NMe₂ is dimethylamido.", "molecules": ["W(NtBu)₂(NMe₂)₂, bis(tert-butylimido)bis(dimethylamido)tungsten (BTBMW)", "H₂O, water", "HNMe₂, dimethylamine"], "structure_from": "r²SCAN+rVV10 in our DFT code relaxed it, after a search with a learned potential. In that functional the step's energy is -0.58 eV, where a negative one is downhill. That doesn't show that the step occurs, and the product may have lower forms.", "series": ["Core levels after a step on several surfaces: first W(NtBu)₂(NMe₂)₂ binds at X–H and loses NMe₂ as HNMe₂; and in this step H₂O replaces the grafted group's NMe₂ with OH, releasing HNMe₂, changing the surface"], "slab": "The slab was cut from a glass that the learned potential PET-MAD-S 1.6 quenched from the melt, and that r²SCAN+rVV10 relaxed to zero stress. Its lower part is held, and carries three split water molecules. That potential placed the water, and annealed the slab, and r²SCAN+rVV10 then chose among several forms. Here its cell has 56 O, 12 Zn, 12 In, 12 Ga, 32 H, W, 8 C and 2 N in all, on 1.16 nm², which makes 0.86 of the added species per nm². This is one patch of 1.2 nm² of one glass, whose sites differ from each other and from other patches'. The clean face is metastable, as a rearranged form of a slab of 105 atoms lies about 0.4 eV lower in r²SCAN+rVV10.", "definition": "A binding energy is the energy that takes one electron out of that atom's core shell, with the other electrons relaxed and the nuclei held, as in the main line of an X-ray photoelectron spectrum (XPS). It counts from the clean face's vacuum level, with the substrate's own lines held where they are on the clean face, as spectra are aligned in practice. A measured spectrum counts from the sample's Fermi level, and so lies several eV lower, so it's the distances between the lines here, the substrate's included, that compare with one. A shift is this line less the other, so that a positive one is a higher binding energy. Its initial-state part is the change in the depth of the shell's Kohn–Sham level without a hole, and its final-state part is the rest, which is negative where the hole is better screened. Satellites, multiplets and vibrations are left out.", "method": "Plane-wave PAW DFT in VASP 6.6.1, in r²SCAN, HSE06 and PBEsol, all on that one structure, with a cutoff of 450 eV, real-space projectors, Gaussian smearing of 0.05 eV, the Γ point, and the Coulomb kernel cut off across the vacuum. The PAW files are O, Zn, In_d, Ga_d, H, W_sv_GW, C and N_GW. Each energy is the difference of two self-consistent total energies, with and without the hole (ΔSCF). The hole is spherical and has no spin, and the rest of the core is frozen. The runs have no spin. The electron leaves the slab. Our own classical correction turns the thin slab, with a hole in every cell, into a thick solid with one hole. It treats the hole as a charge in a layered dielectric (after Komsa and Pasquarello, Phys. Rev. Lett. 110, 095505, 2013), whose permittivity is the slab's own answer to a field in r²SCAN. With a hole the bands' fillings are held, with few or no empty bands, so VASP's warnings of too few bands and of their order are expected. The energy is minimised until a step gains under 3 meV, or for at most 16 steps (twice, if those still gain over 30), in PBEsol from the ground state's orbitals, and then in each other functional from the last one's. That aims at the state which grows out of the ground state, though where the hole pulls an empty level down, electrons can drift into it. Charges are Bader's, from critic2, and count the hole's own. They're only a rough guide to a shift, since a hole makes its atom's basin swell, and the border between two atoms of one element moves easily. So a species' gain of Bader electrons overstates what the hole draws from the slab, most of all where its atom is bonded to the surface. A bond here is a distance within about 0.4 Å of the sum of two covalent radii.", "scale": "The calculation gives only differences, so each functional is made to match one measured line of each element, which no shift depends on: W 4f7/2 at 31.4 eV from the Fermi level in tungsten (as given by the X-Ray Data Booklet), with HSE06 made to match r²SCAN on a smaller cell of it; N 1s at 405.52 eV in NH3 gas (as given by Jana and Herbert, 2023); O 1s at 539.9 eV in H2O gas (as given by Ozaki et al., 2016); C 1s at 290.84 eV in CH4 gas (as given by Wang and Chong, 2025); Ga 2p3/2 at 1116.4 eV from the Fermi level in gallium (as given by the X-Ray Data Booklet), with HSE06 made to match r²SCAN on GaMe3 gas instead; In 3d5/2 at 443.9 eV from the Fermi level in indium (as given by the X-Ray Data Booklet), with HSE06 made to match r²SCAN on InMe3 gas instead; Zn 2p3/2 at 1021.8 eV from the Fermi level in zinc (as given by the X-Ray Data Booklet), with HSE06 made to match r²SCAN on ZnMe2 gas instead. ", "known_errors": "Our lab check was on OH, water and small molecules on oxides, half of them on TiO₂. r²SCAN missed 14 measured shifts between two lines of one element in one sample by 0.30 eV on average, or 11% of their mean size (HSE06 by 0.31 eV and PBEsol by 0.29 eV), and by 1.1 at most, and had the right sign in 14 of the 14 of 0.2 eV or more. It missed 4 distances between lines of unlike elements by 0.34 eV on average, or 0.16% (HSE06 by 0.26 eV and PBEsol by 0.53 eV), and by 0.5 at most. That met our own marks. It had no case like this one, with such a species on this sort of substrate, so these values' errors may be larger. A transition metal's own line in a compound is less sure: r²SCAN missed 6 measured shifts of Ti, Cr, Fe and Co between gases by 0.45 eV on average, or 18% (HSE06 by 0.30 eV). The scale of W, Ga, In and Zn is set in a metallic crystal, and carries over to other materials less well. On such scales r²SCAN's binding energies of gases were off from measurements by -0.1 to +0.1 eV for Sn, -1.2 to -0.3 eV for Ti, -1.1 to -0.3 eV for Cr, +0.3 to +0.4 eV for Fe and +0.2 to +0.9 eV for Co (at most 0.3%), and no other element was tested. A distance between such a line and another element's has that error too, and shifts between like compounds should be surer. On the molecules by which we chose the PAW files, r²SCAN's shifts differed on average from those of all-electron PySCF, whose whole core relaxes, by 0.07 eV for W (1%; 4 molecules; 0.03 eV in the final-state part alone), 0.04 eV for N (1%; 8 molecules; 0.02 eV in the final-state part alone), 0.03 eV for O (2%; 8 molecules; 0.05 eV in the final-state part alone), 0.05 eV for C (1%; 10 molecules; 0.03 eV in the final-state part alone), 0.04 eV for Ga (2%; 4 molecules; 0.29 eV in the final-state part alone), 0.04 eV for In (2%; 3 molecules; 0.08 eV in the final-state part alone) and 0.14 eV for Zn (6%; 3 molecules; 0.29 eV in the final-state part alone). In tests on a few insulators and semiconductors, a line moved by 0.03 eV on average and 0.16 at most with the holes twice as far apart, at the same coverage (21 holes, in PBEsol); by 0.03 eV on average and 0.10 at most with a thicker slab (9 holes, in PBEsol); by 0.01 eV on average and 0.08 at most with a finer k-mesh (15 holes, in PBEsol); by 0.03 eV on average and 0.13 at most with a cutoff of 600 eV and exact projectors (9 holes, in r²SCAN). Between our thin slabs of one compound, the distance of the substrate's own lines from each other varies by up to about 0.4 eV (0.7 in SrTiO₃). No shift of a surface species from a free molecule was checked against measurements, and such a one also has the error of the face's vacuum level. The lines are for this coverage, and include the field of the species in the other cells. In three PBEsol tests outside metals, a quarter of the coverage moved a line by 0.14 to 0.37 eV, or 14 to 27% of the species' change to the vacuum level. A line also depends on its structure: bonds 0.02 Å shorter moved one molecule's Hf 4f by 0.22 eV.", "substrate": {"about": "Its own lines are of a hole on one atom near the clean slab's middle, which is only 5 Å under its outermost atoms, moved by their initial-state shifts to the mean of that element's atoms there.", "binding_energy_eV": {"In 3d5/2": {"r²SCAN": 448.97, "HSE06": 449.05, "PBEsol": 448.82}, "Ga 2p3/2": {"r²SCAN": 1121.72, "HSE06": 1121.84, "PBEsol": 1121.49}, "Zn 2p3/2": {"r²SCAN": 1025.85, "HSE06": 1025.97, "PBEsol": 1025.75}, "O 1s": {"r²SCAN": 534.55, "HSE06": 534.54, "PBEsol": 534.64}}, "standard_deviation_of_those_atoms'_levels_in_r²SCAN_eV": {"In": 0.35, "Ga": 0.36, "Zn": 0.21, "O": 0.43}, "electronic_permittivity_in_the_slab's_middle_in_r²SCAN": 4.0, "change_of_the_vacuum_level_from_the_clean_face's_in_r²SCAN_eV": -0.55}, "lines": [{"line": "W 4f7/2", "atom": "W1", "which_is": "W in C8H19N2OW, bonded to 2 N and O, and to 2 O of the surface", "atoms_like_it_with_itself": 1, "bond_lengths_ang": {"N": [1.75, 1.9], "O": [1.99], "surface O": [1.86, 2.12]}, "height_over_the_clean_face's_outermost_heavy_atom_ang": 0.2, "binding_energy_eV": {"r²SCAN": 38.97, "HSE06": 39.24, "PBEsol": 38.57}, "shifts": [{"from": "free W(NtBu)2(NMe2)2's W bonded to 4 N", "eV": {"r²SCAN": 0.83, "HSE06": 0.93, "PBEsol": 0.7}, "initial-state_part_in_r²SCAN_eV": 1.64, "final-state_part_in_r²SCAN_eV": -0.81}], "in_r²SCAN": {"bader_charge_without_and_with_the_hole_e": [2.67, 2.44], "species'_gain_of_bader_electrons_with_the_hole": 0.41, "correction_for_the_hole's_images_already_included_eV": 3.09}}, {"line": "N 1s", "atom": "N2", "which_is": "N in C8H19N2OW, bonded to C and W, and to Ga of the surface", "atoms_like_it_with_itself": 1, "bond_lengths_ang": {"C": [1.48], "W": [1.9], "surface Ga": [2.0]}, "height_over_the_clean_face's_outermost_heavy_atom_ang": 0.8, "binding_energy_eV": {"r²SCAN": 402.1, "HSE06": 402.24, "PBEsol": 402.26}, "shifts": [{"from": "free W(NtBu)2(NMe2)2's N bonded to C and W", "eV": {"r²SCAN": 0.04, "HSE06": 0.11, "PBEsol": -0.02}, "initial-state_part_in_r²SCAN_eV": 0.84, "final-state_part_in_r²SCAN_eV": -0.8}], "in_r²SCAN": {"bader_charge_without_and_with_the_hole_e": [-1.3, -1.19], "species'_gain_of_bader_electrons_with_the_hole": 0.32, "correction_for_the_hole's_images_already_included_eV": 3.07}}, {"line": "O 1s", "atom": "O3", "which_is": "O in C8H19N2OW, bonded to H and W", "atoms_like_it_with_itself": 1, "bond_lengths_ang": {"H": [0.96], "W": [1.99]}, "hydrogen_bonds": ["accepted from O, 1.73 Å from the H"], "height_over_the_clean_face's_outermost_heavy_atom_ang": -0.3, "binding_energy_eV": {"r²SCAN": 536.57, "HSE06": 536.61, "PBEsol": 536.55}, "shifts": [{"from": "the substrate's own line", "eV": {"r²SCAN": 2.02, "HSE06": 2.08, "PBEsol": 1.91}, "initial-state_part_in_r²SCAN_eV": 0.97, "final-state_part_in_r²SCAN_eV": 1.05}, {"from": "free H2O's O bonded to 2 H", "eV": {"r²SCAN": -3.33, "HSE06": -3.29, "PBEsol": -3.35}, "initial-state_part_in_r²SCAN_eV": 0.13, "final-state_part_in_r²SCAN_eV": -3.46}], "in_r²SCAN": {"bader_charge_without_and_with_the_hole_e": [-1.2, null], "species'_gain_of_bader_electrons_with_the_hole": 0.2, "correction_for_the_hole's_images_already_included_eV": 3.01}}, {"line": "C 1s", "atom": "C4", "which_is": "C in C8H19N2OW, bonded to N and 3 C", "atoms_like_it_with_itself": 2, "bond_lengths_ang": {"N": [1.48], "C": [1.53, 1.53, 1.53]}, "height_over_the_clean_face's_outermost_heavy_atom_ang": 2.1, "binding_energy_eV": {"r²SCAN": 290.73, "HSE06": 290.86, "PBEsol": 290.78}, "shifts": [{"from": "free W(NtBu)2(NMe2)2's C bonded to N and 3 C", "eV": {"r²SCAN": -0.26, "HSE06": -0.22, "PBEsol": -0.33}, "initial-state_part_in_r²SCAN_eV": 0.53, "final-state_part_in_r²SCAN_eV": -0.79}], "in_r²SCAN": {"bader_charge_without_and_with_the_hole_e": [0.41, -0.68], "species'_gain_of_bader_electrons_with_the_hole": 0.19, "range_of_the_like_atoms'_initial-state_shifts_from_this_one_eV": [0.0, 0.28], "correction_for_the_hole's_images_already_included_eV": 3.22}}, {"line": "N 1s", "atom": "N5", "which_is": "N in C8H19N2OW, bonded to C and W", "atoms_like_it_with_itself": 1, "bond_lengths_ang": {"C": [1.44], "W": [1.75]}, "height_over_the_clean_face's_outermost_heavy_atom_ang": 1.7, "binding_energy_eV": {"r²SCAN": 402.37, "HSE06": 402.56, "PBEsol": 402.48}, "shifts": [{"from": "free W(NtBu)2(NMe2)2's N bonded to C and W", "eV": {"r²SCAN": 0.31, "HSE06": 0.43, "PBEsol": 0.21}, "initial-state_part_in_r²SCAN_eV": 1.06, "final-state_part_in_r²SCAN_eV": -0.75}], "in_r²SCAN": {"bader_charge_without_and_with_the_hole_e": [-1.16, -1.07], "species'_gain_of_bader_electrons_with_the_hole": 0.31, "correction_for_the_hole's_images_already_included_eV": 3.09}}, {"line": "C 1s", "atom": "C6", "which_is": "C in C8H19N2OW, bonded to 3 H and C", "atoms_like_it_with_itself": 6, "bond_lengths_ang": {"H": [1.09, 1.09, 1.09], "C": [1.53]}, "height_over_the_clean_face's_outermost_heavy_atom_ang": 2.4, "binding_energy_eV": {"r²SCAN": 289.54, "HSE06": 289.61, "PBEsol": 289.5}, "shifts": [{"from": "free W(NtBu)2(NMe2)2's C bonded to 3 H and C", "eV": {"r²SCAN": -0.32, "HSE06": -0.28, "PBEsol": -0.39}, "initial-state_part_in_r²SCAN_eV": 0.46, "final-state_part_in_r²SCAN_eV": -0.78}], "in_r²SCAN": {"bader_charge_without_and_with_the_hole_e": [0.04, -1.08], "species'_gain_of_bader_electrons_with_the_hole": 0.15, "range_of_the_like_atoms'_initial-state_shifts_from_this_one_eV": [-0.04, 0.29], "correction_for_the_hole's_images_already_included_eV": 3.24}}, {"line": "O 1s", "atom": "O7", "which_is": "surface O bonded to H and Ga, and to W of the species", "atoms_like_it_with_itself": 1, "bond_lengths_ang": {"H": [0.97], "Ga": [2.01], "species W": [2.12]}, "hydrogen_bonds": ["donated to O, 2.22 Å from the H"], "height_over_the_clean_face's_outermost_heavy_atom_ang": -1.4, "binding_energy_eV": {"r²SCAN": 535.85, "HSE06": 535.89, "PBEsol": 535.81}, "shifts": [{"from": "the substrate's own line", "eV": {"r²SCAN": 1.3, "HSE06": 1.35, "PBEsol": 1.17}, "initial-state_part_in_r²SCAN_eV": 0.33, "final-state_part_in_r²SCAN_eV": 0.97}], "in_r²SCAN": {"bader_charge_without_and_with_the_hole_e": [-1.31, -0.85], "correction_for_the_hole's_images_already_included_eV": 2.92}}, {"line": "Ga 2p3/2", "atom": "Ga8", "which_is": "surface Ga bonded to 4 O, and to N of the species", "atoms_like_it_with_itself": 1, "bond_lengths_ang": {"O": [1.87, 1.9, 2.0, 2.01], "species N": [2.0]}, "height_over_the_clean_face's_outermost_heavy_atom_ang": -0.9, "binding_energy_eV": {"r²SCAN": 1121.78, "HSE06": 1121.92, "PBEsol": 1121.57}, "shifts": [{"from": "the substrate's own line", "eV": {"r²SCAN": 0.06, "HSE06": 0.08, "PBEsol": 0.08}, "initial-state_part_in_r²SCAN_eV": -0.08, "final-state_part_in_r²SCAN_eV": 0.14}], "in_r²SCAN": {"bader_charge_without_and_with_the_hole_e": [1.88, 2.23], "correction_for_the_hole's_images_already_included_eV": 2.94}}, {"line": "O 1s", "atom": "O9", "which_is": "surface O bonded to Ga, and to W of the species", "atoms_like_it_with_itself": 1, "bond_lengths_ang": {"Ga": [1.85], "species W": [1.86]}, "height_over_the_clean_face's_outermost_heavy_atom_ang": -0.6, "binding_energy_eV": {"r²SCAN": 535.45, "HSE06": 535.48, "PBEsol": 535.51}, "shifts": [{"from": "the substrate's own line", "eV": {"r²SCAN": 0.9, "HSE06": 0.95, "PBEsol": 0.87}, "initial-state_part_in_r²SCAN_eV": 0.72, "final-state_part_in_r²SCAN_eV": 0.18}], "in_r²SCAN": {"bader_charge_without_and_with_the_hole_e": [-1.16, -0.72], "correction_for_the_hole's_images_already_included_eV": 2.98}}], "agreement_of_the_functionals": {"shifts_whose_sign_they_agree_on": 8, "shifts_whose_sign_they_disagree_on": 0, "other_shifts_within_0.1_eV_of_zero_in_one_or_more": 2, "their_mean_span": "0.13 eV, or 14% of the shifts' mean size"}, "clean_face's_top_atoms'_binding_energies_in_r²SCAN_eV": ["O bonded to H, Ga and In, 2.7 Å deep: 535.99", "O bonded to H, Ga and In, 0.3 Å deep: 537.20", "Ga bonded to 4 O, 2.0 Å deep: 1121.90", "Ga bonded to 4 O, 2.5 Å deep: 1122.23", "O bonded to H and Ga, 0.0 Å deep: 536.09", "O bonded to H and Ga, 0.4 Å deep: 536.46", "O bonded to H and 2 Zn, 1.8 Å deep: 536.45", "O bonded to H, In and Zn, 0.5 Å deep: 535.83", "Ga bonded to 5 O, 1.8 Å deep: 1122.26"], "structure": {"about": "In Å, with z along the outward normal. The atoms with lines are numbered, and the rest of the species and the slab's nearest atoms follow.", "cell_ang": [[10.829, 0.0, 0.0], [0.318, 10.751, 0.0], [0.0, 0.0, 26.0]], "atoms": ["W1 0.00 0.00 0.00", "N2 1.73 -0.56 0.57", "O3 -1.47 -1.24 -0.51", "C4 2.44 -0.65 1.86", "N5 -0.86 0.51 1.43", "C6 3.18 0.66 2.13", "O7 0.79 -1.02 -1.69", "Ga8 2.70 -0.67 -1.17", "O9 0.16 1.65 -0.84", "C 1.47 -0.95 3.00", "C 3.45 -1.81 1.77", "H 0.89 -1.85 2.79", "H 0.78 -0.12 3.15", "H 2.03 -1.11 3.92", "H 4.19 -1.57 1.01", "H 3.96 -1.94 2.73", "H 2.94 -2.74 1.51", "H 2.46 1.49 2.16", "H 3.91 0.84 1.34", "H 3.70 0.62 3.08", "C -1.29 1.94 3.34", "C -1.87 0.89 2.38", "C -2.34 -0.35 3.16", "C -3.05 1.49 1.60", "H -2.07 2.28 4.03", "H -0.46 1.53 3.92", "H -0.93 2.80 2.77", "H -2.75 -1.10 2.48", "H -1.51 -0.80 3.71", "H -3.11 -0.07 3.88", "H -2.73 2.38 1.05", "H -3.84 1.78 2.29", "H -3.47 0.77 0.89", "H -2.26 -1.10 0.02", "H 0.50 -0.98 -2.61", "H -1.83 -2.85 -1.05", "Ga 1.33 2.08 -2.21", "O 3.45 -2.14 -2.06", "O 2.74 0.92 -2.21", "O 4.63 -0.33 -0.80", "H 5.61 -2.81 0.24", "H 3.70 2.96 0.31", "H -2.26 1.87 -1.21", "O -1.95 -3.73 -1.48", "O 6.18 -2.72 -0.53", "O 0.33 1.48 -3.65", "Zn 4.60 1.40 -1.53", "O 4.34 3.05 -0.40", "Ga 5.36 -1.65 -1.97", "O 1.53 -1.26 -4.56", "O 6.96 4.48 -0.73", "H 6.15 4.27 -0.25", "O -2.75 1.74 -2.03", "H -3.80 0.27 -2.46", "O 0.95 -4.09 -2.79", "O 1.96 3.75 -2.59", "Zn -1.58 1.63 -3.62", "Ga 2.73 -3.65 -2.76"]}, "run_times": ["the ground state of a slab in VASP, in PBEsol and then r²SCAN and then HSE06, with its answer to a field (135 atoms): 2,951 s on 16 vCPUs (Intel Xeon).", "a core hole of a slab in VASP, in PBEsol and then r²SCAN and then HSE06, 9 runs (135 atoms): 1,423 to 2,136 s each on 16 vCPUs (AMD EPYC, Intel Xeon)."]}